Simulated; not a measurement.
{"formula": "Ca6SbAs2I3", "space_group": "C2/m", "property": "orbital make-up of the electronic states", "method": {"name": "r²SCAN+rVV10, with Löwdin's projections of the states", "program": "our DFT code", "known_error": "In our tests on 61 crystals, our DFT code and VASP agreed within 0.05 eV on a centre and 1 point on a share nine times in ten, but another choice of orbitals often changes a share by 10 to 60% of itself, and typically moves a centre by 0.1 eV, or by 0.3 for an early metal's d and 0.7 for a metal's p."}, "notes": ["Our DFT code projects the states on free atoms' orbitals, made orthogonal by Löwdin's method, and our own script averages over energy, so counts and shares are approximate.", "A shell's centre is the mean energy of the middle 80% of its filled states, over all its element's atoms, and its marks are the means around their 10% and 90% points. Its count includes its share of the bonds, so a formally empty shell has one too.", "Energies are from the valence-band top, and states are counted down to −17 eV. A shell may have gaps between its marks, so its centre is a mean and needn't be a level. Weight in a distant band can pull a mark far out, and the centre too.", "The shares of the highest filled and the lowest empty state are means over any states that are degenerate with them. Those within 0.3 eV can differ, since a flatter band nearby can outweigh that state.", "The rest of the states lies in shells that aren't named, such as most elements' outer s, or in no orbital, as between the atoms. Most metals' empty p shells aren't projected on, so their neighbours' counts and shares take in part of that weight.", "The empty d shell of Ca is projected on for the shares, and not for the counts.", "The d shell of Ca is wide enough to take in part of the neighbours' states, so its weight in the filled states can be too high.", "These states are calculated without spin–orbit coupling, which would split I 5p and Sb 5p.", "The remaining notes are on the crystal's structure and ground state.", "The gap in r²SCAN+rVV10 is typically 20 to 30% too narrow, by our tests.", "With spin–orbit coupling a gap in r²SCAN+rVV10 is usually too narrow, so it needn't be nearer the real one than the gap without."], "structure": {"cell": {"a": 7.69, "b": 13.321, "c": 7.852, "beta": 109.03}, "sites": [["Ca", "4i", 0.2814, 0, 0.8013], ["Ca", "8j", 0.24, 0.1738, 0.1989], ["Sb", "2a", 0, 0, 0], ["As", "4g", 0, 0.3334, 0], ["I", "2d", 0, 0.5, 0.5], ["I", "4h", 0, 0.1662, 0.5]], "relaxed_in": "r²SCAN+rVV10", "starting_structure": "a calculated one from the Alexandria database"}, "values": {"filled_shells": {"Sb 5s": {"electrons_per_atom": 1.7, "centre_eV": -7.77, "lower_mark_eV": -7.8, "upper_mark_eV": -7.2}, "Sb 5p": {"electrons_per_atom": 5.1, "centre_eV": -0.69, "lower_mark_eV": -1.8, "upper_mark_eV": -0.2}, "As 4s": {"electrons_per_atom": 1.8, "centre_eV": -9.18, "lower_mark_eV": -9.3, "upper_mark_eV": -8.8}, "As 4p": {"electrons_per_atom": 5.0, "centre_eV": -1.01, "lower_mark_eV": -1.8, "upper_mark_eV": -0.3}, "I 5p": {"electrons_per_atom": 5.7, "centre_eV": -3.87, "lower_mark_eV": -4.6, "upper_mark_eV": -3.0}}, "shares_within_0.3_eV_of_the_valence_band_top_percent": {"Sb 5p": 38, "As 4p": 32, "Ca 3d": 27, "I 5p": 1, "the rest": 2}, "shares_within_0.3_eV_of_the_conduction_band_bottom_percent": {"Ca 3d": 88, "As 4p": 1, "I 5p": 1, "the rest": 10}, "shares_of_the_highest_filled_state_percent": {"As 4p": 38, "Sb 5p": 30, "Ca 3d": 26, "I 5p": 4, "the rest": 1}, "shares_of_the_lowest_empty_state_percent": {"Ca 3d": 90, "the rest": 10}}, "ground_state": {"method": "r²SCAN+rVV10", "program": "our DFT code", "energy_above_hull_meV_per_atom": 10, "magnetic_order": "none"}, "run_times": {"this_property": ["Our DFT code, r²SCAN+rVV10 single point with density of states, 2 runs (12 atoms, 4×4×4 k-mesh, 648-point k-mesh for the density of states): 51 to 57 s each on 16 vCPUs (Intel Xeon).", "Of these, the runs added for the analysis of the shells (methods run: r²SCAN+rVV10) used 15 vCPU-minutes.", "Of these, the runs added for the analysis of the band edges (methods run: r²SCAN+rVV10) used 14 vCPU-minutes.", "A calculation may also rest on runs that weren't added for it."]}}